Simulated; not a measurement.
{"material": "amorphous As₂₇Sb₂₃Se₅₀", "nominal_atomic_percent": {"As": 27.0, "Sb": 23.0, "Se": 50.0}, "how_its_cells_were_made": "A learned potential (a NEP) cooled 6 melts of about 100 atoms (starting temperature 1200 K) at 0.7 K/ps, under 0.3 GPa, and another, PET-MAD, annealed them. VASP, in r²SCAN+rVV10 without spin, then relaxed each glass's atoms and volume at 0 K. The melts were cooled under a load, which was chosen to bring six trial glasses near their measured densities. So fast a quench leaves more disorder than a real glass has, and the composition may really crystallise or unmix.", "cell": "Number 4 of 6. One cell's values scatter about the glass's.", "atoms_in_the_cell": {"As": 27, "Sb": 23, "Se": 50}, "structure": {"method": "A learned potential's quench, last relaxed in r²SCAN+rVV10 by our DFT code.", "cubic_cell_side_angstrom": 14.351, "positions_angstrom": {"As": [[3.59, 13.89, 7.04], [8.37, 1.53, 9.56], [11.3, 14.06, 7.45], [3.77, 8.78, 3.78], [7.95, 9.47, 9.11], [13.32, 8.43, 5.44], [10.34, 2.7, 6.81], [10.05, 14.01, 9.63], [11.8, 1.28, 10.35], [4.18, 0.56, 4.82], [13.43, 2.51, 4.89], [8.68, 11.4, 0.06], [13.6, 13.85, 10.58], [9.88, 9.49, 5.91], [10.58, 4.36, 3.72], [1.51, 5.37, 4.68], [10.18, 10.16, 8.27], [8.63, 6.66, 14.02], [9.05, 9.19, 11.36], [12.27, 11.8, 10.2], [9.22, 3.38, 1.76], [7.67, 11.12, 12.19], [11.25, 7.47, 6.37], [7.28, 7.71, 12.22], [5.76, 1.84, 13.6], [11.38, 11.31, 5.1], [7.34, 13.44, 0.72]], "Sb": [[6.25, 13.27, 7.37], [11.75, 6.62, 12.61], [2.13, 10.85, 7.94], [4.19, 7.41, 8.45], [1.29, 6.35, 10.95], [6.88, 10.38, 3.39], [1.21, 14.01, 3.56], [12.21, 12.25, 1.37], [5.16, 3.64, 7.69], [4.49, 11.85, 11.08], [0.35, 6.62, 6.82], [5.1, 6.61, 2.78], [1.64, 1.36, 0.09], [5.02, 5.39, 12.28], [1.07, 11.57, 12.4], [4.18, 1.54, 10.9], [4.88, 0.85, 1.6], [8.77, 14.33, 2.91], [1.34, 10.55, 1.47], [7.49, 7.41, 5.86], [12.92, 7.46, 2.95], [2.07, 6.09, 0.41], [13.13, 3.16, 13.2]], "Se": [[7.94, 0.83, 13.56], [3.11, 13.56, 0.43], [11.11, 1.56, 12.63], [13.95, 10.17, 10.75], [0.12, 11.57, 3.5], [10.52, 10.86, 2.88], [3.0, 11.77, 5.72], [0.61, 7.59, 13.22], [11.6, 8.25, 8.69], [2.96, 5.15, 8.41], [11.98, 4.98, 0.31], [1.65, 8.17, 2.58], [9.06, 4.33, 5.56], [14.09, 0.94, 1.82], [6.08, 4.1, 14.3], [9.43, 5.57, 11.98], [13.86, 13.57, 12.96], [10.67, 12.34, 13.57], [7.34, 1.35, 7.37], [9.62, 3.5, 8.96], [5.91, 13.93, 10.38], [9.72, 12.89, 6.01], [4.65, 10.7, 8.74], [12.63, 3.49, 6.96], [3.21, 8.14, 10.76], [2.24, 13.0, 10.47], [5.96, 3.4, 10.64], [4.71, 2.84, 5.17], [12.93, 12.28, 7.9], [6.06, 9.66, 5.75], [10.68, 1.47, 1.75], [6.27, 13.6, 4.64], [7.31, 7.93, 2.5], [6.03, 9.62, 13.14], [4.53, 10.53, 2.31], [2.49, 4.44, 12.4], [13.18, 4.45, 11.04], [14.03, 5.11, 3.14], [2.35, 8.4, 6.76], [14.04, 0.21, 5.6], [3.08, 2.77, 1.75], [1.36, 3.06, 5.4], [10.38, 8.28, 14.3], [4.33, 7.29, 0.1], [5.33, 6.03, 5.64], [13.41, 10.2, 0.25], [7.78, 7.16, 8.5], [3.35, 1.89, 8.44], [10.42, 6.72, 3.33], [7.49, 2.23, 3.04]]}}, "density": {"method": "The volume that VASP's r²SCAN+rVV10 gave after the learned potential's quench.", "known_error": "It was about 4% under the measured density in 32 chalcogenide glasses and films.", "g_per_cm3": 4.93}, "thermal_conductivity": {"method": "Calculated by the harmonic theory of Allen and Feldman, in r²SCAN+rVV10 without spin, by our plane-wave PAW DFT code. That relaxed the cell's atoms again at its volume, to 0.003 eV/Å, and found its force constants by perturbation theory, at 300 eV and Γ. They were interpolated to 4×4×4 wavevectors, with the long-ranged forces of the Born charges. A mode's diffusivity sums its couplings to the others by the heat flux, and we gave that sum's delta function a Gaussian's standard deviation of 0.36 meV, which is four spacings of the lower half of the modes. The modes have Bose–Einstein statistics, and the structure is frozen at every temperature. Anharmonicity, the long free paths of sound waves, any electrons' heat and a film's interfaces are left out.", "known_error": "It usually reads low, and it failed its check on changes. For about 35 chalcogenide glasses and films at room temperature, it gave a median of about 0.75 of the measured value, and 0.6 to 1.15 for eight in ten. Most bulk selenides read about 0.7, as did Ge₂Sb₂Te₅, the best-measured film, while one laboratory's films and two Te-rich glasses mostly read high. It followed the changes among bulk Ge–Ga–Se glasses, but among like tellurides it did worse than assuming none. Other temperatures are unchecked, and many such glasses soften or crystallise below 600 K.", "cautions": ["Some of these results are doubtful; see the notes after them."], "at_300_k_w_per_m_k": 0.172, "along_x_y_and_z_at_300_k_w_per_m_k": [0.181, 0.151, 0.183], "by_temperature_w_per_m_k": {"100 K": 0.155, "150 K": 0.164, "200 K": 0.168, "250 K": 0.17, "300 K": 0.172, "400 K": 0.173, "500 K": 0.173, "600 K": 0.174}, "notes_on_the_results": {"cautions": ["In this cell, some interpolated modes away from Γ are imaginary, and are left out."]}}, "dielectric_response": {"method": "Perturbation theory in r²SCAN+rVV10 by our DFT code, on one shifted k-point, with the ions' part from the harmonic modes at Γ. One soft mode can dominate that part in a cell.", "known_error": "These weren't checked against measurements, and defect levels in a quenched cell's gap can inflate them. In 99 chalcogenide cells the electronic constant was a median 6% above that of a method in VASP, and the static one 9%. In this cell, the program warned that the k-points may be too few for this response.", "electronic_dielectric_constant": 10.5, "static_dielectric_constant": 34.2, "mean_born_charges_e": {"As": 0.83, "Sb": 2.95, "Se": -1.8}}, "run_times": ["r²SCAN+rVV10 relaxation, perturbation theory with a field and Allen–Feldman sums in our DFT code (100 atoms): 897 s on 16 vCPUs (AMD EPYC)."]}